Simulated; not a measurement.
{"step": "CH3CHC* → CH2CHC* + H*", "face": "Pt(111)", "about": "Part of a network of reactions for the thermal atomic layer deposition of Pt on itself. The slab was cut from the crystal at rev-vdW-DF2's lattice (a = 3.954 Å), and is 6.8 Å thick, with its lowest 50% of atoms held. In rev-vdW-DF2's tests of this slab with Cl, CO and an adatom, a finer k-mesh than the energies' moved an energy of adsorption by up to 0.02 eV (1.5%), a wider cell (where the site was the same) by 0.03 eV (1.7%), and more held layers by 0.04 eV (2.7%), where the percentages are of those energies' mean size.", "method": "Plane-wave PAW DFT in our DFT code. rev-vdW-DF2 made the structures and vibrations, from starts that learned potentials proposed, and r²SCAN+rVV10, optB88-vdW and RPBE are single points on those structures. optB88-vdW is close kin to rev-vdW-DF2, so their agreement shows little, and RPBE has no dispersion, so it binds large fragments too weakly. A star marks what is adsorbed. Each fragment is alone in its cell on a clean face, where a film that grows is crowded and rough. Energies are electronic, with no zero-point energy unless they say so. The slab is Pt76, with its lowest 38 atoms held, in a cell of 1.29 nm² by 25 Å, with a dipole correction. Its k-mesh is 2×2 shifted for structures and 3×3 shifted for energies, which are extrapolated from a Gaussian smearing of 0.2 eV. Each energy had a search for lower electronic states. rev-vdW-DF2's also tested for a magnet, and the other methods have spin only where it found one. Wavenumbers are with the slab held still, so by the reduced mass the stretch of a bond to one of its atoms is too low, by up to about half where that atom is much the lighter. Reactants and products are each at their lowest found, and apart, from runs that aren't among those timed here. Atoms count as bonded within 1.22 times the sum of their covalent radii plus 0.1 Å, and hollows of different stacking aren't told apart.", "search": "The learned potential PET-MAD began 18 scans and 40 guesses with the bonds half made, and refined the lowest, which it also tried at 24 other places. Another learned potential climbed from 32 copies of the lowest tops. DFT tried 3 of the lowest paths, and a lower one may exist. Moves between sites and conformers are taken to be faster than the step. One calculator jumped between all these structures, which is the likely cause of any warning on its trajectory's energy.", "known_errors": ["Against 15 barriers of small molecules on Ru, Rh, Ir and NiAl, derived from measurements (three are those of functionals that match molecular beams, one of them RPBE), the mean absolute error was 0.41 eV (46% of the mean size) in rev-vdW-DF2, 0.50 (55%) in r²SCAN+rVV10, 0.35 (39%) in optB88-vdW and 0.16 (18%) in RPBE. On average rev-vdW-DF2 put the 7 from the gas 0.56 eV (77%) too low, the 5 splittings on the surface 0.29 eV (31%) too low and the 3 recombinations 0.28 eV (22%) too high. In rev-vdW-DF2, 29 differences between them of over 0.2 eV (0.87 on average) were 58% off, and 86% had the right sign. So rev-vdW-DF2 missed our pass mark (0.2 eV and 25%, with differences under 50% off and 85% right in sign). RPBE met it. Trends between faces are barely tested. No measured case had a halogen, a precursor or a large ligand, or was on Mo or a silicide.", "A random 162 steps were searched again on PET-MAD alone, about three times as hard and from another seed. In rev-vdW-DF2 its top was over 0.1 eV lower (about 14% of a typical barrier) in 24, and that much higher in 11. Only 10 of the lower ones were converged saddles that lead to the products, and those were at most 0.5 eV lower.", "As a test of the program alone, VASP made r²SCAN+rVV10 single points on the same structures for 1099 steps of smaller fragments without spin. Its barriers differed from our DFT code's by a mean 0.004 eV (0.6% of their mean size), and by at most 0.03."], "outcome": "The top is a saddle that was converged on DFT's forces, with a negative curvature along its mode. DFT relaxations from its two sides gave the structures before and after it. Those could stop at 0.05 eV/Å, so either may be a shelf and no true minimum.", "top_above_the_reactants_eV": {"rev-vdW-DF2": 0.94, "r²SCAN+rVV10": 1.03, "optB88-vdW": 0.95, "RPBE": 1.02, "range": "0.09 eV, 9% of their mean size (0.09 eV without RPBE)"}, "reaction_energy_eV": {"rev-vdW-DF2": 0.14, "r²SCAN+rVV10": 0.02, "optB88-vdW": 0.25, "RPBE": 0.39, "range": "0.37 eV, 185% of their mean size (0.23 eV without RPBE)", "signs": "too near zero to tell"}, "rates": {"about": "By transition-state theory, at kT/h over the highest in free energy of the top and the two sides, with no tunnelling, diffusion or count of equivalent paths. Where two fragments meet, a constant is per site, and is to be multiplied by both coverages. The adsorbate's atoms vibrate harmonically on a rigid slab, with imaginary modes and those under 50 cm⁻¹ raised to that, which understates the entropy of what is loosely bound.", "°C": [200, 300, 400], "forward": {"rev-vdW-DF2_zero_point_change_to_the_top_eV": -0.17, "rev-vdW-DF2_prefactor_over_the_top_at_300_°C_per_s": "4.4e+12", "log10_rate_constant_per_s": {"rev-vdW-DF2": [4.3, 5.8, 6.9], "r²SCAN+rVV10": [3.4, 5.1, 6.3], "optB88-vdW": [4.3, 5.8, 6.9], "RPBE": [3.6, 5.2, 6.4], "range": [0.9, 0.7, 0.6], "range_without_RPBE": [0.9, 0.7, 0.6]}}, "backward": {"rev-vdW-DF2_zero_point_change_to_the_top_eV": -0.02, "rev-vdW-DF2_prefactor_over_the_top_at_300_°C_per_s": "2.5e+13", "log10_rate_constant_per_s": {"rev-vdW-DF2": [4.9, 6.5, 7.5], "r²SCAN+rVV10": [2.8, 4.7, 6.0], "optB88-vdW": [6.1, 7.4, 8.4], "RPBE": [6.7, 8.0, 8.8], "range": [3.9, 3.3, 2.8], "range_without_RPBE": [3.3, 2.7, 2.4]}}}, "in_rev-vdW-DF2": {"apart": {"CH3CHC*": "C to 3 Pt; C to 1 Pt", "CH2CHC*": "C to 3 Pt; C to 1 Pt (×2)", "H*": "H to 3 Pt"}, "along_the_path": {"before": {"eV_against_the_top_on_the_structures_mesh": -0.96, "parting_C4–H6_Å": 1.1, "bonded": "C to 3 Pt; C to 1 Pt"}, "top": {"eV_against_the_top_on_the_structures_mesh": 0.0, "parting_C4–H6_Å": 1.67, "bonded": "C to 3 Pt; H to 1 Pt"}, "after": {"eV_against_the_top_on_the_structures_mesh": -0.54, "parting_C4–H6_Å": 3.42, "bonded": "C to 3 Pt; H to 1 Pt"}}, "at_the_top": {"bonds_to_the_slab_Å": {"C1–Pt(s)": [1.99, 1.99, 2.08], "H6–Pt(s)": [1.66]}, "own_bonds_Å": {"C1–C2": 1.43, "C2–H3": 1.09, "C2–C4": 1.4, "C4–H5": 1.09, "C4–H7": 1.09}, "bader_charge_e": -0.0, "bader_charges_e": {"C1": -0.24, "C2": 0.01, "H3": 0.08, "C4": -0.05, "H5": 0.06, "H6": 0.06, "H7": 0.08}, "work_function_eV": {"clean": 5.95, "with_it": 5.32}, "d_band_centre_of_the_bonded_atoms_when_clean_eV": -2.18, "largest_move_of_a_slab_atom_Å": 0.19, "wavenumbers_cm-1": "653i 102 232 273 335 401 453 606 645 683 858 902 982 1141 1178 1307 1406 1501 3037 3048 3134", "structure_Å": "C1 0.00 0.00 1.19; C2 -0.60 0.41 2.43; H3 -0.23 1.32 2.90; C4 -1.71 -0.26 2.96; H5 -2.22 0.16 3.82; H6 -2.83 -0.14 1.73; H7 -1.82 -1.33 2.79; Pt(s) -0.60 -1.52 0.06; Pt(s) -0.98 1.43 0.04; Pt(s) 1.69 0.24 0.18; Pt(s) -3.21 -0.31 0.13"}}, "run_times": ["a search for a fragment's poses with the learned potential PET-MAD (83 atoms): 442 s on 16 vCPUs (AMD EPYC).", "a search for a step's saddles with the learned potential PET-MAD (83 atoms): 629 s on 16 vCPUs (Intel Xeon).", "rev-vdW-DF2 search for a saddle and its ends in our DFT code, with the learned potential PET-MAD choosing the steps (83 atoms): 1,757 s on 16 vCPUs (AMD EPYC).", "rev-vdW-DF2 relaxation of a slab in our DFT code (76 atoms): 85 s on 16 vCPUs (Intel Xeon).", "rev-vdW-DF2 single point on a slab in our DFT code, with a search for lower electronic states, 3 runs (76 to 83 atoms): 26 to 482 s each on 16 vCPUs (AMD EPYC).", "r²SCAN+rVV10 single point on a slab in our DFT code, with a search for lower electronic states, 2 runs (76 to 83 atoms): 201 to 514 s each on 16 vCPUs (AMD EPYC, Intel Xeon).", "optB88-vdW single point on a slab in our DFT code, with a search for lower electronic states, 2 runs (76 to 83 atoms): 106 to 152 s each on 16 vCPUs (AMD EPYC, Intel Xeon).", "RPBE single point on a slab in our DFT code, with a search for lower electronic states, 2 runs (76 to 83 atoms): 88 to 209 s each on 16 vCPUs (Intel Xeon).", "searches for saddles and their ends with a learned potential, and not DFT (83 atoms): 17 s on one shared H100.", "rev-vdW-DF2 force constants of an adsorbate by finite differences in our DFT code, 2 runs (83 atoms): 625 to 819 s each on 16 vCPUs (AMD EPYC, Intel Xeon)."]}